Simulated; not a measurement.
{"formula": "Ti6SiSb2", "space_group": "P-62m", "property": "relaxed structure and formation energy", "method": {"name": "r²SCAN", "program": "dft", "known_error": "On compounds other than oxides and halides in our tests, it missed measured formation enthalpies by 0.06 eV per atom and volumes by 1.6% on average. Its competing phases and elements may have used one too. Put on one zero, their energies agreed within 0.13 meV per atom in nine of ten, but about one magnetic run in fifty ended in another state."}, "notes": ["A learned potential took the relaxation's first steps, and DFT finished it. No distortion of lower symmetry was looked for, except any that an order of spins or orbitals brings, so the crystal may be unstable against one.", "The values with spin–orbit coupling rest on a further run, with no atom moved. All the others leave it out.", "The hull is built from a list of measured and predicted phases of these elements, in the same method. Most of those were relaxed by a learned potential and then loosely by DFT, which in a few left the potential's cell as it was.", "In our tests the cohesive energies of 22 transition metals missed by 0.4 eV per atom on average, and a compound carries its elements' errors in proportion.", "The states at the Fermi level are averaged over about 0.1 eV.", "A label such as Ti1 counts that element's sites, in the structure's order.", "The formation energy is relative to ω-Ti (lower in r²SCAN than its usual form), diamond Si and rhombohedral Sb.", "Our list of phases has no other structure of this formula, so none was compared."], "values": {"formation_energy_eV_per_atom": -0.644, "energy_above_hull_meV_per_atom": 0, "cohesive_energy_eV_per_atom": 4.85, "band_gap_eV": 0.0, "states_at_fermi_level_per_eV_per_atom": 0.41, "unenhanced_sommerfeld_coefficient_mJ_per_K2_per_mol_of_atoms": 0.97, "density_g_per_cm3": 5.8, "volume_Å3_per_atom": 17.79, "magnetic_order": "none", "formation_energy_with_spin_orbit_eV_per_atom": -0.644, "band_gap_with_spin_orbit_eV": 0.0, "states_at_fermi_level_with_spin_orbit_per_eV_per_atom": 0.41, "dimensions_of_bonding": 3, "is_polar": false, "nearest_neighbours_Å": {"Ti–Si": 2.5, "Ti–Sb": 2.76}, "neighbours": {"Ti1": "1 Si at 2.73 Å, 4 Sb at 2.87 Å and 6 Ti (4 at 3.02 and 2 at 3.24 Å)", "Ti2": "2 Si at 2.50 Å (96° apart), 2 Sb at 2.76 Å and 8 Ti (2 at 2.88, 4 at 3.02 and 2 at 3.24 Å)", "Si": "9 Ti (6 at 2.50 and 3 at 2.73 Å) [tricapped trigonal prism]", "Sb": "9 Ti (3 at 2.76 and 6 at 2.87 Å)"}, "shortest_distances_of_other_pairs_Å": {"Si–Si": 3.72, "Sb–Sb": 3.72}, "lowest_mixture_of_other_formulas": [{"formula": "Ti5SiSb2", "space_group": "I4/mcm", "share_of_atoms": 0.556, "formation_energy_eV_per_atom": -0.698, "structure_is_from": "the Materials Project"}, {"formula": "Ti3Sb", "space_group": "Pm-3n", "share_of_atoms": 0.333, "formation_energy_eV_per_atom": -0.444, "structure_is_from": "the Materials Project"}, {"formula": "Ti5Si3", "space_group": "P6_3/mcm", "share_of_atoms": 0.111, "formation_energy_eV_per_atom": -0.802, "structure_is_from": "the Materials Project"}], "energy_above_that_mixture_meV_per_atom": -19}, "structure": {"cell": {"a": 7.049, "c": 3.72}, "sites": [["Ti", "3f", 0.387, 0, 0], ["Ti", "3g", 0.7639, 0, 0.5], ["Si", "1a", 0, 0, 0], ["Sb", "2d", "1/3", "2/3", 0.5]], "relaxed_in": "r²SCAN", "before_relaxation": {"source": "a calculated one from the Open Quantum Materials Database", "space_group": "P-62m", "cell": {"a": 7.066, "c": 3.717}, "sites": [["Ti", "3f", 0.3868, 0, 0], ["Ti", "3g", 0.7638, 0, 0.5], ["Si", "1a", 0, 0, 0], ["Sb", "2d", "1/3", "2/3", 0.5]]}}, "notes_on_the_results": {"notes": ["The relaxed crystal is itself among the listed phases, one from OQMD.", "No lower state came from starting with parallel or opposed spins."]}, "run_times": {"relaxation_and_ground_state": ["The learned potential PET-MAD, first guess at the structure, which DFT may not use (9 atoms): 16 s on 4 vCPUs (Intel Xeon).", "r²SCAN single point, 9 runs: from 10 s (9 atoms, 250 k-points, light settings) to 41 s (18 atoms, 5×5×5 k-mesh, spin-polarised, light settings) on 4 vCPUs (AMD EPYC), summing to 3.4 min.", "r²SCAN single point, 3 runs (18 atoms, 180 k-points, spin-polarised, light settings): 35 to 42 s each on 16 vCPUs (AMD EPYC), summing to 1.9 min.", "r²SCAN relaxation (9 atoms, 270 k-points, 6 steps): 32 s on 4 vCPUs (AMD EPYC).", "r²SCAN single point with band energies (9 atoms, 396 k-points, bands at 148 k-points): 14 s on 16 vCPUs (AMD EPYC).", "r²SCAN single point with density of states (9 atoms, 128 k-points, 1,024-point k-mesh for the density of states): 20 s on 4 vCPUs (AMD EPYC).", "r²SCAN+SOC single point with density of states (9 atoms, 128 k-points, 1,024-point k-mesh for the density of states): 26 s on 16 vCPUs (AMD EPYC).", "Together these used 59 vCPU-minutes."]}}